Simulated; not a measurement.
{"case": "B in place of Si at the interface of TiSi(010) on Si(110)", "method": "The results below are calculated by density functional theory, and not measured. Each follows the name of its functional. The learned potential PET-MAD relaxed 300 starting structures. From its lowest, undistorted sites and displacements of the best, r²SCAN in our DFT code (PAW, 500 eV, Gaussian smearing of 0.1 eV) relaxed 26 to 0.02 eV/Å on a shifted 3×3 k-mesh, and gave the listed sites' values on 6×5. The slab has a dipole correction. Its two ends are held, at the distance that PET-MAD's relaxation or else the clean cell gave, unless r²SCAN's stress across it was over 0.3 GPa and so reset that. HSE06, also in our DFT code, ran on the whole cell at r²SCAN's structures. Its value is its difference from r²SCAN on 4×3, added to r²SCAN's. Taking that on 3×3 instead moves the energies and shifts that are given by up to 0.02 eV. For 4 of HSE06's sites our DFT code warned that a state with a gap or unpaired electrons might lie lower, which wasn't pursued. Band edges are the bulk crystal's in the same functional, placed in the cell by the potential at its atoms. For the lower density, only each region's lowest site, and any undistorted rival of a distorted one, were relaxed again by r²SCAN in a wider cell, with spin where they had it and values on 3×3. The meshes leave a change of under about 0.03 eV between the densities unresolved. A site has spin only where a moment is given. Nothing has spin–orbit coupling.", "check_against_measurements": "This method failed its check against measurements: r²SCAN missed 14 segregation and partition energies at silicides and germanides by 0.46 eV (root mean square), against 0.28 eV for guessing zero, though nearly all of those rest on one study each and about half weren't at equilibrium. Its shifts at the lowest site missed 22 measured changes in the effective barrier, mostly at unknown densities of dopant, by 0.26 eV, against 0.29 eV for guessing no change, and had the right sign for only 11 of the 15 that were 0.1 eV or more. No measurement tested the segregation energy from the semiconductor's interior, which site is lowest, the barriers themselves, or any value in HSE06 or at the lower density.", "numerical_checks": "In 24 cases at contacts, r²SCAN single points in VASP came within 0.08 eV of our DFT code's for one segregation energy each and any shift, and a finer k-mesh moved those by up to 0.04 eV. A longer search found no lower site for that energy but for a form of Se in Si that only a dense sheet can take. A slab thinner by a fifth moved four dopants' energies at one contact by up to 0.07 eV from the semiconductor's interior and 0.13 eV from the metal's.", "limits": "This is one ordered interface at 0 K, with one dopant atom in each cell. It has no steps, dislocations, vacancies, clusters or second phases, which can dominate a real sample, and nothing tests whether so much of the dopant would dissolve.", "interface": "Calculated figures here are r²SCAN's, unless another method is named. TiSi (FeB type, space group Pnma, with a = 6.51, b = 3.63 and c = 4.99 Å before straining) is laid with its (010) face on Si(110), and its [1 0 −1] direction along the semiconductor's [0 0 1]. The semiconductor has r²SCAN's own lattice, and the contact is strained to fit it, by −0.2% along that direction and −2.8% across it, with a shear strain of 3.8%. That leaves it under a mean compression of 5.2 GPa, which a relaxed film lacks. That stress raises a dopant's energy inside the contact by about 0.16 eV for each 5 Å³ that it adds, and does the opposite for one that shrinks the crystal. This orientation was picked because it fits a small cell, and needn't be the one in which a real film grows. The Si ends in a plane of 6 Si. The next plane has 2 Si, and the one over it 4 Ti and 4 Si. At the interface, 2 Si lie off the contact's own sites, and are counted with it. The bonds from the semiconductor to the contact, up to 1.2 times the sum of the covalent radii, are 7 Si–Ti of 2.59 to 3.10 Å and 6 Si–Si of 2.33 to 2.62 Å. The slab has 29 Å of the semiconductor under 16 Å of the contact. The contact's far face is held on the strained crystal's sites, and is bare. The clean slab is calculated without spin, though r²SCAN would give that face moments of up to 0.3 μB an atom. Hydrogen closes every bond of the semiconductor's far face. The learned potential PET-MAD searched over where each crystal ends and how the two lie, with single atoms of Ti and Si added or removed, and r²SCAN relaxed 10 of its lowest structures. The lowest of those was taken. Short anneals with that potential then found no lower arrangement of the same atoms. The search may have missed a lower structure, and kept only abrupt ones, so any mixing or further reaction of the two crystals is left out. The structure wasn't compared with a measured one.", "definitions": "The segregation energy is that of the cell with B on the lowest site found at the interface, less that with it on the lowest found in one side's interior, both in place of Si. It is negative where the dopant prefers the interface, which reaches from about 4.8 Å under the boundary to 4.4 Å over it. The boundary is the height at which Si, below, meets TiSi. The energies in sites count from that lowest site at the interface. Every cell is neutral and has one dopant, so in an interior too the dopants form a sheet. Its carriers can pass to the other side, 1 to 2 nm away, so that reference isn't a bulk crystal's at a set Fermi level. The shift is the doped cell's barrier for electrons less the clean cell's, from the electrostatic potential at the deep atoms of each side, so that it includes any band bending in the first 1 to 2 nm. The barrier for holes changes by as much the other way. A barrier lies between the Fermi level and a band edge of bulk Si, and is negative where the Fermi level is in that band. B was also tried in place of Ti or as an interstitial, with DFT only where the potential put that near the lowest. Sites that replace different atoms are compared at the chemical potentials that the crystals Si and TiSi set.", "warnings": ["Some of these results are doubtful; see the notes after them."], "dopant_density_in_1e14_per_cm2": 1.59, "segregation_energy_eV": {"from the interior of Si": {"r2SCAN": -1.32, "HSE06": -1.48}, "from the interior of TiSi": {"r2SCAN": -0.6, "HSE06": -0.57}}, "electron_barrier_shift_eV": {"r2SCAN": 0.03, "HSE06": 0.03}, "lowest_site_at_the_interface": {"relaxed_in": "r2SCAN", "place": "the first atomic layer of TiSi", "sort": "in place of Si", "height_over_the_boundary_A": 1.1, "neighbours": "3 Si at 2.02 to 2.07 Å and 4 Ti at 2.37 to 2.76 Å", "replaces_atom": 135}, "partition_energy_eV": {"inside TiSi less inside Si": {"r2SCAN": -0.71, "HSE06": -0.92}}, "barriers_eV": {"r2SCAN": {"clean": {"for electrons": 0.29, "for holes": 0.49}, "doped": {"for electrons": 0.32, "for holes": 0.46}}, "HSE06": {"clean": {"for electrons": 0.42, "for holes": 0.73}, "doped": {"for electrons": 0.45, "for holes": 0.7}}}, "at_a_lower_density_in_r2SCAN": {"dopant_density_in_1e14_per_cm2": 0.8, "segregation_energy_eV": {"from the interior of Si": -1.2, "from the interior of TiSi": -0.62}, "electron_barrier_shift_eV": 0.02, "neighbours_at_the_interface": "3 Si at 2.02 to 2.07 Å and 4 Ti at 2.38 to 2.73 Å"}, "sites": [{"relaxed_in": "r2SCAN", "place": "the interior of Si", "sort": "in place of Si", "height_over_the_boundary_A": -16.1, "neighbours": "4 Si at 2.08 to 2.09 Å", "replaces_atom": 57, "counts_as_the_interface": false, "energy_eV": {"r2SCAN": 1.32, "HSE06": 1.48}, "raises_the_upper_ends_levels_against_the_lowers_by_eV": {"r2SCAN": -0.59}}, {"relaxed_in": "r2SCAN", "place": "the fifth atomic layer of Si", "sort": "in place of Si", "height_over_the_boundary_A": -8.4, "neighbours": "4 Si at 2.06 to 2.09 Å", "replaces_atom": 65, "counts_as_the_interface": false, "energy_eV": {"r2SCAN": 1.12}, "raises_the_upper_ends_levels_against_the_lowers_by_eV": {"r2SCAN": -0.53}}, {"relaxed_in": "r2SCAN", "place": "the third atomic layer of Si", "sort": "in place of Si", "height_over_the_boundary_A": -4.6, "neighbours": "4 Si at 2.04 to 2.08 Å", "replaces_atom": 89, "counts_as_the_interface": true, "energy_eV": {"r2SCAN": 0.8, "HSE06": 0.83}, "electron_barrier_shift_eV": {"r2SCAN": 0.53, "HSE06": 0.72}}, {"relaxed_in": "r2SCAN", "place": "the first atomic layer of Si", "sort": "in place of Si", "height_over_the_boundary_A": -0.8, "neighbours": "4 Si at 2.05 to 2.11 Å and 1 Ti at 2.48 Å", "replaces_atom": 93, "counts_as_the_interface": true, "energy_eV": {"r2SCAN": 0.35}, "electron_barrier_shift_eV": {"r2SCAN": 0.07}}, {"relaxed_in": "r2SCAN", "place": "the first atomic layer of TiSi", "sort": "in place of Si", "height_over_the_boundary_A": 1.1, "neighbours": "3 Si at 2.02 to 2.07 Å and 4 Ti at 2.37 to 2.76 Å", "replaces_atom": 135, "counts_as_the_interface": true, "energy_eV": {"r2SCAN": 0.0, "HSE06": 0.0}, "electron_barrier_shift_eV": {"r2SCAN": 0.03, "HSE06": 0.03}}, {"relaxed_in": "r2SCAN", "place": "the second atomic layer of TiSi", "sort": "in place of Si", "height_over_the_boundary_A": 2.0, "neighbours": "3 Si at 2.04 to 2.53 Å and 5 Ti at 2.32 to 2.64 Å", "replaces_atom": 122, "moved_off_that_site_A": 0.4, "counts_as_the_interface": true, "energy_eV": {"r2SCAN": 0.34}, "electron_barrier_shift_eV": {"r2SCAN": 0.09}}, {"relaxed_in": "r2SCAN", "place": "the second atomic layer of TiSi", "sort": "in place of Si", "height_over_the_boundary_A": 2.1, "neighbours": "2 Si at 2.00 to 2.04 Å and 5 Ti at 2.29 to 2.58 Å", "replaces_atom": 121, "moved_off_that_site_A": 0.5, "counts_as_the_interface": true, "energy_eV": {"r2SCAN": 0.23}, "electron_barrier_shift_eV": {"r2SCAN": 0.07}}, {"relaxed_in": "r2SCAN", "place": "the interior of TiSi", "sort": "in place of Si", "height_over_the_boundary_A": 7.1, "neighbours": "2 Si at 2.16 to 2.18 Å and 7 Ti at 2.45 to 2.61 Å", "replaces_atom": 133, "counts_as_the_interface": false, "energy_eV": {"r2SCAN": 0.66}}, {"relaxed_in": "r2SCAN", "place": "the interior of TiSi", "sort": "in place of Si", "height_over_the_boundary_A": 7.2, "neighbours": "2 Si at 2.16 Å and 7 Ti at 2.45 to 2.62 Å", "replaces_atom": 118, "counts_as_the_interface": false, "energy_eV": {"r2SCAN": 0.6, "HSE06": 0.57}}], "change_in_an_electrons_potential_energy": {"about": "In r²SCAN, with the dopant on that lowest site: the median over the other atoms in slices of 4 Å, against the deep atoms of Si.", "height_over_the_boundary_A": [-30, -27, -23, -18, -13, -9, -6, -2, 2, 6, 10, 14, 16], "eV": [0.0, 0.0, 0.0, 0.0, 0.0, 0.0, 0.0, 0.01, -0.01, -0.03, -0.03, -0.03, -0.03]}, "structures": {"about": "Cartesian positions in Å, both relaxed in r²SCAN. The doped one has the lowest site at the interface, and began from PET-MAD's relaxed structure. Atoms count from 1.", "cell": [[3.8496, 5.4442, 0.0], [-7.6993, 5.4442, 0.0], [0.0, 0.0, 60.0668]], "boundary_z": 37.27, "held_atoms": [1, 2, 3, 4, 13, 14, 15, 16, 25, 26, 27, 28, 37, 38, 39, 40, 41, 42, 149, 150, 151, 152, 153, 154, 155, 156, 169, 170, 171, 172, 173, 174, 175, 176], "clean": ["Si -3.870 5.435 7.718", "Si -1.946 6.774 7.718", "Si -1.946 8.147 9.627", "Si -3.870 4.062 9.627", "Si -3.870 5.424 11.549", "Si -1.945 6.785 11.549", "Si -1.944 8.146 13.472", "Si -3.869 4.063 13.472", "Si -3.868 5.424 15.397", "Si -1.943 6.785 15.397", "Si -1.943 8.146 17.322", "Si -3.867 4.063 17.322", "Si 3.829 5.435 7.717", "Si -5.795 6.774 7.717", "Si 1.904 2.703 9.626", "Si -3.870 9.506 9.626", "Si 3.830 5.424 11.548", "Si -5.794 6.785 11.548", "Si 1.905 2.702 13.471", "Si -3.869 9.507 13.471", "Si 3.831 5.424 15.395", "Si -5.793 6.785 15.395", "Si 1.907 2.702 17.319", "Si -3.867 9.507 17.320", "Si -0.021 5.435 7.717", "Si 1.904 6.774 7.717", "Si -1.946 2.703 9.626", "Si -0.021 4.062 9.626", "Si -0.020 5.424 11.549", "Si 1.905 6.785 11.548", "Si -1.944 2.702 13.472", "Si -0.019 4.063 13.472", "Si -0.019 5.424 15.397", "Si 1.906 6.785 15.396", "Si -1.943 2.702 17.321", "Si -0.018 4.063 17.322", "H -3.870 4.567 6.501", "H -1.946 7.642 6.501", "H -3.870 10.011 6.500", "H -5.794 7.641 6.500", "H -0.020 4.567 6.501", "H -1.945 2.198 6.501", "Si -3.867 5.424 19.248", "Si -1.942 6.785 19.248", "Si -1.942 8.145 21.174", "Si -3.866 4.063 21.173", "Si -3.866 5.423 23.099", "Si -1.941 6.785 23.100", "Si -1.941 8.144 25.027", "Si -3.866 4.062 25.026", "Si -3.866 5.420 26.955", "Si -1.942 6.783 26.956", "Si -1.943 8.137 28.888", "Si -3.867 4.055 28.883", "Si 3.833 5.424 19.244", "Si -5.791 6.786 19.243", "Si 1.909 2.703 21.166", "Si -3.866 9.508 21.168", "Si 3.835 5.425 23.091", "Si -5.789 6.786 23.088", "Si 1.911 2.705 25.009", "Si -3.863 9.509 25.014", "Si 3.839 5.428 26.936", "Si -5.786 6.789 26.928", "Si 1.916 2.714 28.841", "Si -3.856 9.514 28.859", "Si -0.017 5.424 19.247", "Si 1.908 6.785 19.245", "Si -1.942 2.702 21.169", "Si -0.017 4.063 21.172", "Si -0.016 5.424 23.098", "Si 1.909 6.785 23.093", "Si -1.941 2.702 25.017", "Si -0.016 4.064 25.024", "Si -0.016 5.424 26.952", "Si 1.911 6.784 26.940", "Si -1.939 2.699 28.863", "Si -0.016 4.065 28.880", "Si -3.873 5.412 30.814", "Si -1.949 6.777 30.822", "Si -1.957 8.107 32.773", "Si -3.889 4.034 32.742", "Si -3.887 5.393 34.677", "Si -1.949 6.738 34.726", "Si -2.080 7.944 36.746", "Si -4.039 3.983 36.582", "Si -3.848 10.880 30.779", "Si -5.777 6.797 30.752", "Si 1.938 2.745 32.643", "Si -3.837 9.536 32.710", "Si 0.026 0.054 34.607", "Si -5.761 6.829 34.536", "Si 2.049 2.935 36.284", "Si -3.714 9.740 36.615", "Si -0.017 5.426 30.813", "Si 1.913 6.780 30.781", "Si -1.945 2.708 32.690", "Si -0.016 4.061 32.741", "Si -0.009 5.392 34.701", "Si 1.890 6.778 34.590", "Si -2.051 2.660 36.531", "Si -0.061 4.017 36.655", "Ti 1.283 3.524 38.951", "Ti -7.450 5.613 38.976", "Si -0.340 5.495 38.693", "Si -1.035 2.499 38.875", "Ti -1.170 4.171 40.784", "Ti 1.240 3.502 42.593", "Ti -7.474 5.580 42.590", "Ti 1.639 6.272 40.656", "Si 0.246 1.966 40.794", "Si -0.033 5.640 42.552", "Si -1.223 2.342 42.585", "Si -4.755 9.577 40.792", "Ti -1.151 4.175 44.399", "Ti 1.645 6.260 44.406", "Si 0.252 1.948 44.417", "Si -4.762 9.583 44.425", "Ti -2.688 6.306 38.860", "Ti -3.601 2.720 38.799", "Si -3.770 8.521 38.936", "Si -5.036 4.799 38.818", "Ti -5.006 6.885 40.763", "Ti -2.602 6.204 42.540", "Ti -3.651 2.860 42.541", "Ti -2.185 8.980 40.799", "Si -3.597 4.656 40.682", "Si -3.902 8.329 42.608", "Si -5.032 5.088 42.573", "Si -0.919 6.832 40.683", "Ti -5.015 6.884 44.422", "Ti -2.191 8.996 44.403", "Si -3.590 4.670 44.398", "Si -0.912 6.859 44.396", "Si -5.215 6.891 38.025", "Si 1.828 6.035 37.887", "Ti 1.243 3.489 46.245", "Ti -7.487 5.585 46.249", "Si -0.045 5.621 46.237", "Si -1.210 2.359 46.239", "Ti -1.163 4.175 48.072", "Ti 1.244 3.483 49.911", "Ti -7.496 5.581 49.913", "Ti 1.651 6.263 48.072", "Si 0.250 1.952 48.071", "Si -0.045 5.618 49.897", "Si -1.207 2.355 49.897", "Si -4.760 9.579 48.072", "Ti -1.162 4.168 51.736", "Ti 1.244 3.487 53.567", "Ti -7.494 5.583 53.567", "Ti 1.649 6.264 51.736", "Si 0.251 1.951 51.736", "Si -0.045 5.616 53.567", "Si -1.208 2.355 53.567", "Si -4.762 9.579 51.736", "Ti -2.606 6.205 46.234", "Ti -3.646 2.857 46.238", "Si -3.887 8.338 46.244", "Si -5.050 5.076 46.240", "Ti -5.014 6.892 48.073", "Ti -2.607 6.204 49.912", "Ti -3.648 2.858 49.912", "Ti -2.193 8.986 48.073", "Si -3.598 4.673 48.069", "Si -3.894 8.339 49.897", "Si -5.054 5.077 49.898", "Si -0.912 6.856 48.069", "Ti -5.011 6.890 51.736", "Ti -2.606 6.209 53.567", "Ti -3.645 2.861 53.567", "Ti -2.201 8.986 51.736", "Si -3.599 4.673 51.736", "Si -3.894 8.338 53.567", "Si -5.058 5.077 53.567", "Si -0.912 6.857 51.736"], "doped": ["Si -3.870 5.435 7.797", "Si -1.946 6.774 7.796", "Si -1.946 8.147 9.705", "Si -3.870 4.062 9.705", "Si -3.868 5.420 11.628", "Si -1.943 6.781 11.626", "Si -1.941 8.138 13.552", "Si -3.865 4.055 13.551", "Si -3.863 5.412 15.477", "Si -1.938 6.774 15.476", "Si -1.936 8.130 17.402", "Si -3.861 4.048 17.401", "Si 3.829 5.435 7.796", "Si -5.795 6.774 7.796", "Si 1.904 2.703 9.704", "Si -3.870 9.506 9.705", "Si 3.832 5.421 11.628", "Si -5.792 6.782 11.626", "Si 1.909 2.694 13.551", "Si -3.865 9.500 13.550", "Si 3.836 5.412 15.476", "Si -5.788 6.774 15.474", "Si 1.914 2.686 17.401", "Si -3.860 9.492 17.399", "Si -0.021 5.435 7.796", "Si 1.904 6.774 7.796", "Si -1.946 2.703 9.705", "Si -0.021 4.062 9.705", "Si -0.018 5.420 11.628", "Si 1.907 6.781 11.626", "Si -1.941 2.694 13.551", "Si -0.016 4.055 13.550", "Si -0.014 5.412 15.476", "Si 1.912 6.774 15.474", "Si -1.936 2.686 17.400", "Si -0.011 4.047 17.400", "H -3.870 4.567 6.580", "H -1.946 7.642 6.580", "H -3.870 10.011 6.579", "H -5.794 7.641 6.579", "H -0.020 4.567 6.580", "H -1.945 2.198 6.580", "Si -3.859 5.404 19.328", "Si -1.934 6.765 19.327", "Si -1.932 8.121 21.254", "Si -3.857 4.039 21.252", "Si -3.855 5.395 23.179", "Si -1.930 6.757 23.179", "Si -1.929 8.112 25.108", "Si -3.854 4.030 25.104", "Si -3.853 5.385 27.033", "Si -1.927 6.746 27.034", "Si -1.928 8.097 28.967", "Si -3.852 4.016 28.957", "Si 3.841 5.404 19.325", "Si -5.783 6.766 19.324", "Si 1.918 2.678 21.250", "Si -3.856 9.484 21.248", "Si 3.846 5.397 23.173", "Si -5.779 6.758 23.174", "Si 1.923 2.672 25.099", "Si -3.851 9.476 25.096", "Si 3.852 5.391 27.019", "Si -5.773 6.753 27.023", "Si 1.930 2.671 28.946", "Si -3.842 9.472 28.941", "Si -0.009 5.404 19.327", "Si 1.916 6.766 19.323", "Si -1.932 2.678 21.249", "Si -0.007 4.040 21.251", "Si -0.005 5.396 23.178", "Si 1.920 6.757 23.172", "Si -1.928 2.670 25.096", "Si -0.003 4.032 25.102", "Si -0.001 5.388 27.030", "Si 1.925 6.749 27.016", "Si -1.922 2.661 28.940", "Si 0.000 4.026 28.957", "Si -3.858 5.371 30.886", "Si -1.933 6.733 30.900", "Si -1.934 8.055 32.856", "Si -3.869 3.984 32.801", "Si -3.870 5.358 34.716", "Si -1.914 6.675 34.807", "Si -2.037 7.918 36.805", "Si -4.045 3.987 36.616", "Si -3.832 10.829 30.864", "Si -5.765 6.753 30.867", "Si 1.948 2.689 32.777", "Si -3.825 9.476 32.791", "Si 0.020 -0.003 34.678", "Si -5.761 6.765 34.677", "Si 2.158 2.606 36.620", "Si -3.740 9.637 36.647", "Si 0.001 5.385 30.887", "Si 1.933 6.735 30.853", "Si -1.922 2.666 32.756", "Si 0.006 4.018 32.810", "Si 0.032 5.326 34.777", "Si 1.902 6.747 34.659", "Si -2.031 2.674 36.576", "Si 0.047 3.919 36.708", "Ti 1.284 3.455 38.999", "Ti -7.441 5.627 38.972", "Si -0.331 5.469 38.708", "Si -1.058 2.500 38.900", "Ti -1.187 4.180 40.803", "Ti 1.242 3.510 42.585", "Ti -7.478 5.587 42.589", "Ti 1.630 6.270 40.661", "Si 0.224 1.962 40.812", "Si -0.036 5.649 42.556", "Si -1.234 2.349 42.595", "Si -4.742 9.590 40.784", "Ti -1.157 4.183 44.401", "Ti 1.643 6.263 44.407", "Si 0.251 1.957 44.418", "Si -4.762 9.588 44.421", "Ti -2.661 6.333 38.895", "Ti -3.619 2.741 38.810", "Si -3.802 8.488 38.903", "Si -5.012 5.029 38.721", "Ti -5.018 6.911 40.778", "Ti -2.608 6.212 42.533", "Ti -3.658 2.879 42.530", "Ti -2.184 9.020 40.742", "Si -3.623 4.676 40.653", "Si -3.888 8.350 42.597", "Si -5.038 5.093 42.563", "Si -0.918 6.851 40.689", "Ti -5.013 6.895 44.410", "Ti -2.193 9.004 44.401", "Si -3.595 4.679 44.390", "Si -0.914 6.869 44.392", "B -5.140 7.012 38.356", "Si 1.820 6.028 37.905", "Ti 1.242 3.496 46.244", "Ti -7.489 5.589 46.247", "Si -0.047 5.628 46.235", "Si -1.211 2.365 46.239", "Ti -1.165 4.179 48.071", "Ti 1.243 3.485 49.912", "Ti -7.497 5.583 49.912", "Ti 1.650 6.266 48.069", "Si 0.250 1.956 48.070", "Si -0.046 5.620 49.896", "Si -1.208 2.357 49.896", "Si -4.761 9.583 48.071", "Ti -1.162 4.168 51.736", "Ti 1.244 3.487 53.567", "Ti -7.494 5.583 53.567", "Ti 1.649 6.264 51.736", "Si 0.251 1.951 51.736", "Si -0.045 5.616 53.567", "Si -1.208 2.355 53.567", "Si -4.762 9.579 51.736", "Ti -2.608 6.210 46.230", "Ti -3.646 2.866 46.234", "Si -3.889 8.344 46.242", "Si -5.052 5.084 46.236", "Ti -5.015 6.896 48.073", "Ti -2.607 6.206 49.911", "Ti -3.648 2.861 49.910", "Ti -2.194 8.991 48.073", "Si -3.599 4.678 48.066", "Si -3.895 8.341 49.897", "Si -5.055 5.079 49.897", "Si -0.914 6.861 48.066", "Ti -5.011 6.890 51.736", "Ti -2.606 6.209 53.567", "Ti -3.645 2.861 53.567", "Ti -2.201 8.986 51.736", "Si -3.598 4.673 51.736", "Si -3.894 8.338 53.567", "Si -5.058 5.077 53.567", "Si -0.912 6.857 51.736"]}, "notes_on_the_results": {"warnings": ["On some of the other sites r²SCAN's Fermi level reaches a band edge, which limits their shifts.", "In r²SCAN the fit leaves TiSi under a mean pressure of 5.2 GPa, which can move a misfitting dopant's energy there by tenths of an eV from a relaxed film's.", "In r²SCAN a site about halfway to the interior of Si differs from the like site there by −0.20 eV, so that reference depends on its depth or its neighbours."]}, "run_times": ["r²SCAN relaxation in our DFT code, 28 runs (176 to 177 atoms): 284 to 425 s each on 16 vCPUs (AMD EPYC).", "search of the dopant's sites with the learned potential PET-MAD (176 atoms): 828 s on 16 vCPUs (AMD EPYC).", "r²SCAN single point in our DFT code, 24 runs (2 to 176 atoms): 3 to 773 s each on 16 vCPUs (AMD EPYC).", "HSE06 single point in our DFT code, 10 runs (176 atoms): 310 to 502 s each on 32 vCPUs (AMD EPYC).", "r²SCAN relaxation in our DFT code, 4 runs (352 atoms): 322 to 730 s each on 32 vCPUs (AMD EPYC).", "r²SCAN single point in our DFT code, 4 runs (352 atoms): 238 to 419 s each on 32 vCPUs (AMD EPYC).", "r²SCAN band edges of a bulk crystal in our DFT code, 2 runs (2 atoms): 5 s each on 16 vCPUs (AMD EPYC).", "HSE06 band edges of a bulk crystal in our DFT code (2 atoms): 7 s on 16 vCPUs (AMD EPYC)."]}